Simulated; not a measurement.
{"formula": "CsCePdS3", "space_group": "P2_1/m", "property": "relaxed structure and formation energy", "method": {"name": "r²SCAN+rVV10", "program": "dft", "known_error": "On compounds with a large volume per atom in our tests, it missed measured formation enthalpies by 0.06 eV per atom and volumes by 1.7% on average. Its competing phases and elements may have used any of our builds. Put on one zero, their energies agreed within 0.13 meV per atom in nine of ten, but about one magnetic run in fifty ended in another state."}, "notes": ["The hull is built from a list of measured and predicted phases of these elements, in the same method. Most of those were relaxed by a learned potential and then loosely by DFT, which in a few left the potential's cell as it was.", "In our tests the cohesive energies of 22 transition metals missed by 0.4 eV per atom on average, and a compound carries its elements' errors in proportion.", "The states at the Fermi level are averaged over about 0.1 eV.", "A label such as S1 counts that element's sites, in the structure's order.", "Our list of phases has no other structure of this formula, so none was compared.", "r²SCAN leaves the 4f electron of trivalent Ce at the Fermi level, which can make an insulator a metal. A partly filled 4f shell has several states in r²SCAN, and a calculation can end in one that is up to 0.1 eV per atom above the lowest."], "values": {"formation_energy_eV_per_atom": -1.505, "energy_above_hull_meV_per_atom": 89, "cohesive_energy_eV_per_atom": 4.64, "band_gap_eV": 0.0, "states_at_fermi_level_per_eV_per_atom": 0.23, "unenhanced_sommerfeld_coefficient_mJ_per_K2_per_mol_of_atoms": 0.54, "density_g_per_cm3": 4.66, "volume_Å3_per_atom": 28.27, "magnetic_order": "none", "dimensions_of_bonding": 3, "is_polar": false, "nearest_neighbours_Å": {"Pd–S": 2.36, "Ce–S": 2.7, "Cs–S": 3.54}, "neighbours": {"Cs": "7 S (2 at 3.54, 4 at 3.57 and 1 at 3.58 Å)", "Ce": "6 S at 2.70 to 2.80 Å and 2 Pd at 3.37 Å [CeS₆ octahedron, angles 82 to 100°]", "Pd": "4 S (2 at 2.36, 1 at 2.45 and 1 at 2.63 Å), 2 Pd at 2.75 Å and 2 Ce at 3.37 Å [PdS₄ tetrahedron, uneven bonds, angles 103 to 123°]", "S1": "1 Pd at 2.63 Å, 2 Ce at 2.70 Å and 3 Cs (2 at 3.57 and 1 at 3.58 Å)", "S2": "3 Ce (1 at 2.78 and 2 at 2.80 Å) and 2 Cs at 3.54 Å", "S3": "3 Pd (2 at 2.36 and 1 at 2.45 Å), 1 Ce at 2.72 Å and 2 Cs at 3.57 Å"}, "shortest_distances_of_other_pairs_Å": {"Cs–Pd": 3.74}, "lowest_mixture_of_other_formulas": [{"formula": "CsCeS2", "space_group": "P6_3/mmc", "share_of_atoms": 0.37, "formation_energy_eV_per_atom": -2.132, "structure_is_by_analogy": true}, {"formula": "Cs2Pd3S4", "space_group": "Fmmm", "share_of_atoms": 0.333, "formation_energy_eV_per_atom": -0.896, "structure_is_from": "the Materials Project"}, {"formula": "Ce3S5", "space_group": "Pnma", "share_of_atoms": 0.148, "formation_energy_eV_per_atom": -2.321, "structure_is_by_analogy": true}, {"formula": "CePd3S4", "space_group": "Pm-3n", "share_of_atoms": 0.148, "formation_energy_eV_per_atom": -1.092, "structure_is_by_analogy": true}], "energy_above_that_mixture_meV_per_atom": 89}, "structure": {"cell": {"a": 9.058, "b": 4.135, "c": 9.677, "beta": 110.61}, "sites": [["Cs", "2e", 0.2172, 0.25, 0.253], ["Ce", "2e", 0.6881, 0.25, 0.1529], ["Pd", "2e", 0.0893, 0.25, 0.5802], ["S", "2e", 0.1261, 0.25, 0.8623], ["S", "2e", 0.5221, 0.25, 0.8507], ["S", "2e", 0.8023, 0.25, 0.4526]], "relaxed_in": "r²SCAN+rVV10", "before_relaxation": {"source": "a calculated one from the Alexandria database", "space_group": "P2_1/m", "cell": {"a": 9.198, "b": 4.169, "c": 9.811, "beta": 110.92}, "sites": [["Cs", "2e", 0.2133, 0.25, 0.2493], ["Ce", "2e", 0.6849, 0.25, 0.1557], ["Pd", "2e", 0.0896, 0.25, 0.5846], ["S", "2e", 0.1328, 0.25, 0.8602], ["S", "2e", 0.5235, 0.25, 0.854], ["S", "2e", 0.8029, 0.25, 0.452]]}}, "notes_on_the_results": {"notes": ["DFT reaches this structure both by itself and after a learned potential has taken the relaxation's first steps. No distortion of lower symmetry was looked for, except any that an order of spins or orbitals brings, so the crystal may be unstable against one.", "Through its 6 S, Ce shares edges with 4 Ce and 2 Pd, and a corner with 1 Pd. Through its 4 S, Pd shares edges with 2 Ce and 2 Pd, and corners with 1 Ce and 2 Pd (Pd–S–Pd 123°). That count leaves out Cs.", "The formation energy is relative to bcc Cs, fcc Ce, fcc Pd (ferromagnetic in r²SCAN+rVV10, unlike the real metal; the moments lower that metal by about 10 meV per Pd atom) and orthorhombic S₈.", "No lower state came from starting with parallel or opposed spins.", "Its electrons could fill whole bands, but these overlap the next by at least 0.87 eV."]}, "run_times": {"relaxation_and_ground_state": ["The learned potential PET-MAD, first guess at the structure, which DFT may not use (12 atoms): 12 s on 4 vCPUs (AMD EPYC).", "r²SCAN+rVV10 single point, 2 runs (12 atoms, 32 k-points, spin-polarised): 16 to 17 s each on 4 vCPUs (AMD EPYC).", "r²SCAN+rVV10 single point, 12 runs: from 5 s (12 atoms, 120 k-points, light settings) to 26 s (12 atoms, 100 k-points, spin-polarised, light settings) on 16 vCPUs, summing to 2.5 min.", "r²SCAN+rVV10 relaxation, 2 runs (12 atoms): 7 s (48 k-points, 5 steps) and 39 s (120 k-points, 8 steps) on 16 vCPUs.", "r²SCAN+rVV10 single point with band energies (12 atoms, 120 k-points, bands at 216 k-points): 22 s on 16 vCPUs (Intel Xeon).", "Together these used 61 vCPU-minutes."]}}